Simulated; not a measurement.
{"formula": "C18H30Cl2O2P2PtS2", "space_group": "P-1", "property": "spin–orbit splittings at the band edges", "method": {"name": "r²SCAN with spin–orbit coupling", "program": "dft", "known_error": "In our tests on 11 semiconductors with no atom heavier than tellurium, r²SCAN's split-off energies were typically 5% under the measured ones (in Carrier and Wei, arXiv:cond-mat/0403409), while its gaps are usually too narrow, and its spin splittings have had only one test against measurement (Sakano et al., arXiv:1205.3005)."}, "notes": ["The bands, and so the gap, were made self-consistent with spin–orbit coupling, with no atom moved.", "The crystal has an inversion, which with time reversal keeps every level twofold, so no band's spins are split.", "Coordinates of k are in the reciprocal axes of the conventional cell.", "The remaining notes are on the crystal's structure and ground state.", "In a crystal of molecules, the gap in r²SCAN+rVV10 was typically 35 to 45% narrower than by G₀W₀ in our tests."], "structure": {"cell": {"a": 7.833, "b": 8.097, "c": 9.477, "alpha": 106.29, "beta": 97.62, "gamma": 99.58}, "sites": [["Pt", "1a", 0, 0, 0], ["H", "2i", -0.0145, 0.3645, 0.5017], ["H", "2i", 0.0713, 0.2591, 0.7332], ["H", "2i", 0.1332, 0.6838, 0.8482], ["H", "2i", 0.1462, 0.4769, 0.0323], ["H", "2i", 0.2215, 0.6383, 0.3176], ["H", "2i", 0.2719, 0.3211, 0.9581], ["H", "2i", 0.2987, 0.8785, 0.6574], ["H", "2i", 0.2379, 0.031, 0.8051], ["H", "2i", 0.3434, 0.5483, 0.4385], ["H", "2i", 0.3756, 0.5452, 0.0497], ["H", "2i", 0.4519, 0.6616, 0.33], ["H", "2i", 0.4149, 0.5765, 0.7901], ["H", "2i", 0.4487, 0.077, 0.7591], ["H", "2i", 0.4623, 0.2045, 0.1226], ["H", "2i", 0.4999, 0.2983, 0.3198], ["C", "2i", 0.0747, 0.2768, 0.5056], ["C", "2i", 0.1217, 0.2203, 0.6305], ["C", "2i", 0.1506, 0.2054, 0.3859], ["C", "2i", 0.2333, 0.1056, 0.6074], ["C", "2i", 0.2719, 0.4372, 0.0507], ["C", "2i", 0.3074, 0.4018, 0.2011], ["C", "2i", 0.3092, 0.0187, 0.7123], ["C", "2i", 0.3307, 0.5725, 0.3301], ["C", "2i", 0.4725, 0.3255, 0.2136], ["P", "2i", 0.1107, 0.2445, 0.2092], ["O", "2i", 0.0322, 0.6332, 0.7645], ["S", "2i", 0.2799, 0.067, 0.43], ["Cl", "2i", 0.2327, 0.8736, 0.0593]], "relaxed_in": "r²SCAN+rVV10", "starting_structure": "a measured one from the Crystallography Open Database"}, "values": {"r²SCAN_gap_without_the_coupling_eV": 3.02, "r²SCAN_gap_with_the_coupling_eV": 3.05, "valence_top_at": "zone-boundary point k = (0, 0.5, −0.5)", "conduction_bottom_at": "Γ", "valence_spin_splitting_meV": 0, "valence_spin_splitting_coefficient_α_eV_Å": 0, "conduction_spin_splitting_meV": 0, "conduction_spin_splitting_coefficient_α_eV_Å": 0}, "ground_state": {"method": "r²SCAN+rVV10", "program": "dft", "energy_above_hull_meV_per_atom": 104, "magnetic_order": "none"}, "notes_on_the_results": {"notes": ["Without the coupling, neither edge is a threefold level that lies clear of the other bands, so no split-off energy is given."]}, "run_times": {"this_property": ["r²SCAN single point, 2 runs (57 atoms): 6 s (18 k-points) and 18 s (80 k-points) on 16 vCPUs (AMD EPYC).", "r²SCAN single point with band energies, 3 runs (57 atoms, 18 k-points): from 12 s (bands at 30 k-points) to 38 s (bands at 107 k-points) on 16 vCPUs, summing to 68 s.", "r²SCAN+SOC single point with band energies (57 atoms, 18 k-points, with a search for the band edges over many further k-points): 18 s on 16 vCPUs (AMD EPYC).", "Together these used 29 vCPU-minutes."]}}